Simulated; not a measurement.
{"title": "A matched pair for the selective deposition of Mo: MoOCl₄, with no inhibitor, on hydroxylated Si and on SiO₂", "precursor": "MoOCl₄ [tetrachlorooxomolybdenum]", "co-reactant": "H₂ [hydrogen]", "series": ["Selective deposition: MoOCl₄ [tetrachlorooxomolybdenum], with no inhibitor, on two surfaces. The first is each member in turn, and the second is amorphous SiO₂ with 4.1 OH per nm²", "Selective deposition: each precursor, with no inhibitor, on two surfaces. The first is Si(100)-(2×1), with one OH and one H on each dimer, and every OH on the same side of the row, and the second is amorphous SiO₂ with 4.1 OH per nm²"], "method": "Plane-wave PAW DFT, on periodic slabs. Learned potentials quenched any glass and proposed the poses and paths, and r²SCAN+rVV10 refined the lowest, so it gives the structures, bond lengths and charges. The other functionals' energies are single points on those structures, with hybrids only where the slab has a gap. A lower pose or path may exist, and only a few sorts of first reaction were searched.", "known_errors": "Such calculations failed our test of whether they predict a measured selectivity. A kinetic rule, which we fixed beforehand, turned their energies into a call of growth on one surface, on the other, or with no selectivity. It was right for 22 of 50 published cases (44%), where always saying “no selectivity” is right for 25. Of the 25 selective cases it got 6 and had 3 backwards, and it called 9 of the other 25 selective. Where all the functionals agreed it was right for 19 of 38. On 24 further cases it got 11, as does that same guess. This tests the slabs, the energies and that rule together, and says nothing of any one energy's accuracy. The simpler comparisons of rates that are given here weren't tested themselves, and neither they nor the methods' agreement should be read as a forecast of whether or where a film grows. Each surface is one small, ideal patch, which is taken to stay as it is. A rate is that of the most reactive site that was found, however scarce, so a face with few such sites can seem as reactive as one with many. Steps, grain boundaries, dirt, later reactions, the precursor's decomposition in the gas and the growth of nuclei are left out, so a ratio of first steps' rates isn't a film's selectivity. This method's transition states missed our check against measurements: r²SCAN+rVV10 put 18 of 19, mostly of small molecules on silicon and metals, lower against the gas than experiments do, and was off by 0.38 eV on average (76% of their mean size, or 3.7 decades in a rate at 250 °C), and rev-vdW-DF2 by 0.30 eV (59%). A second check judged r²SCAN+rVV10's mean errors by pass marks that we fixed beforehand. Its measurements are mostly of small molecules, and its desorptions mostly of weakly bound ones, near 200 K. The 55 free-energy barriers to desorption from metals were 22% off, mostly too high, which passes, but is no better than guessing one value for all (rev-vdW-DF2 was 30% off, mostly too low, and misses). Without Au and Ag r²SCAN+rVV10's error is 32%, which would miss. The 31 on bare oxides and graphite were 18% off, which passes (rev-vdW-DF2 was 29% off, and misses). The 20 prefactors of desorption were 1.5 decades off, mostly too high, which only just passes, but is no better than guessing one value for all. The 16 free-energy barriers to a first reaction on metals were 26% off, mostly too low, which misses (rev-vdW-DF2 was 26% off, mostly too low, and misses). The 14 free-energy barriers to a layer's decomposition on metals were 51% off, mostly too high, which misses, and is no better than guessing one value for all (rev-vdW-DF2 was 50% off, and misses). The worst was four times too high, in a perfect layer that left its fragments no free site, and 3 more layers gave no value. The 10 chances that a precursor reacts at a collision were 4.2 decades off, too high in 8, which misses, and is no better than guessing one value for all (rev-vdW-DF2 was 4.0 decades off, too high in 8, and misses). About half of those references are our estimates from the dose that saturates a face, whereas the calculation is for its best site. The 12 chances that H₂ or CH₄ reacts at a collision with a metal were 1.6 decades off, too high in 12, which passes (rev-vdW-DF2 was 1.0 decades off, too high in 10, and passes). The 43 full layers' densities were 27% off, which misses. On metals the outcome was right for 42 of 43 molecules that react on heating, and 18 of 27 that leave whole, which misses. Another 5 of its slowest cases hadn't ended. No rate was checked for a precursor of Mo, Ru or Hf, on a native oxide, or for any precursor on a layer. The SiO₂ slab isn't in its lowest form. The values here count from the slab as it was prepared, unless they say otherwise.", "definitions": "Energies are electronic ones, in eV, with no zero-point term. A binding energy, a top and a reaction energy count from the surface and the molecule apart, and are negative where they lie lower. A reaction's top is its highest saddle, or what stands in for one, and its products may lie higher still. Its barrier is that top above the whole molecule's bound state, as it's given. No barrier was searched between that state and the gas or a path's start, so the desorption barrier is taken as the binding's size. A reaction's values are those of the site where its path was followed, and its product may lie lower at another. A table of the fastest reaction's rates takes each method's own fastest at each temperature. A star marks what is bound to the surface, and ·H a molecule or ligand that has taken up a hydrogen.", "rates": {"about": "Rates are by transition-state theory, from each named method's energies on r²SCAN+rVV10's structures, with a value for each temperature. The spread is the range of the methods' logarithms. rev-vdW-DF2 and optB88-vdW are close kin, so their agreement shows little. Gases are ideal, with their translation, rigid rotation, symmetry number and spin. Calculated vibrations are r²SCAN+rVV10's harmonic ones, of the whole molecule and of the surface's light atoms that it engages. A small imaginary one counts as real, and any under 50 cm⁻¹ is raised to that. Estimated vibrations come from a rule of ours, which turns a gas's rigid motions into soft vibrations and is fitted to calculated ones, so their prefactors are only typical ones. On 919 calculated states, most of them outside that fit, it misses the free energy's thermal part by 12% on average (about 13-fold in a rate at 280 °C), and by far more with bulky ligands, so it's shifted to match a like calculated state where there is one. Where H₂ meets a precursor's fragment, the estimate for a top or an added product is instead the median of the like calculated ones, which misses those by 7% on average. Every site is taken to cover 0.2 nm², to match the calculated one, to ignore its neighbours and to trap each molecule that strikes it while it's empty. Desorption follows from that by detailed balance. “At once” marks a constant over kT/h, about 10¹³ s⁻¹, where this theory fails and no spread is given. A reaction's rate is how fast an unreacted site is converted for good, if that were its only reaction. A product can fall back until its by-product leaves, or until a further step uses it up, which is assumed to take a second. Only the time that a site spends unreacted is counted, so a rate can exceed that step's. The rate includes the wait for a molecule, so it can't exceed the collisions, and methods that all reach that limit may still differ on the barrier. Tunnelling, other conformers and a weakly bound molecule's free gliding are left out, so the spread isn't the whole error. These are single steps on an ideal face, and not rates of growth.", "celsius": [250, 400, 550], "pressures_Pa": {"precursor": 10, "co-reactant": 100}}, "surfaces": {"hydroxylated Si": {"is": "Si(100)-(2×1), with one OH and one H on each dimer, and every OH on the same side of the row", "slab's_band_edges_from_the_vacuum_eV": {"r²SCAN+rVV10": {"highest_filled": -4.92, "lowest_empty": -3.38}, "HSE06-D3(BJ)": {"highest_filled": -5.22, "lowest_empty": -3.23}}}, "SiO₂": {"is": "amorphous SiO₂ with 4.1 OH per nm²", "note": "This is one patch of 1.5 nm² of one glass, whose sites differ from each other and from other patches'. It has strained small rings, and hollows about 5 Å deep.", "slab's_band_edges_from_the_vacuum_eV": {"r²SCAN+rVV10": {"highest_filled": -8.15, "lowest_empty": -1.93}, "HSE06-D3(BJ)": {"highest_filled": -9.09, "lowest_empty": -1.75}}}}, "precursor_on_the_clean_surfaces": {"hydroxylated Si": {"cell": "1.18 nm², 84 atoms before the gas, 2×2 k-points and 540 eV", "doubts": ["Some of these results are doubtful; see the notes after them."], "whole_molecule": {"held_by": "1 bond between its Mo and the face's O and 3 hydrogen bonds between its Cl and the face's H", "shortest_distances_Å": {"its Mo to the face's O": 2.39, "its Cl to the face's H": 2.2}, "its_most_stretched_bond": "Mo–Cl, by 5%", "binding_energy_eV": {"r²SCAN+rVV10": -1.31, "rev-vdW-DF2": -1.13, "optB88-vdW": -1.32, "HSE06-D3(BJ)": -1.4, "spread": "0.27 eV (21%)"}, "vibrations": "calculated", "desorption": {"log10_prefactor_per_second_at_400_C": 16.7, "log10_rate_constant_per_second": {"r²SCAN+rVV10": [5.4, 8.0, 9.6], "rev-vdW-DF2": [7.2, 9.3, 10.7], "optB88-vdW": [5.3, 7.9, 9.5], "HSE06-D3(BJ)": [4.6, 7.3, 9.0], "spread": [2.6, 2.0, 1.7]}}}, "fastest_reaction_by_r²SCAN+rVV10_at_400_C": {"equation": "O–H* + MoOCl₄ → O–MoOCl₃* + HCl", "doubts": ["Some of these results are doubtful; see the notes after them."], "sort": "exchange of its Cl with the face's O–H", "lengths_at_its_top_Å": {"O–H, parting": 1.23, "H–Cl, forming": 1.52, "Mo–O, forming": 2.0}, "barrier_eV": "Its top lies below the bound state that is given.", "top_eV": {"r²SCAN+rVV10": -2.25, "rev-vdW-DF2": -1.58, "optB88-vdW": -1.85, "HSE06-D3(BJ)": -2.7, "spread": "1.12 eV (50%)"}, "reaction_energy_with_the_by_product_in_the_gas_eV": {"r²SCAN+rVV10": -2.24, "rev-vdW-DF2": -1.61, "optB88-vdW": -1.86, "HSE06-D3(BJ)": -2.76, "spread": "1.15 eV (51%)"}, "desorption_barrier_of_the_by_product_eV": {"r²SCAN+rVV10": 0.29, "rev-vdW-DF2": 0.28, "optB88-vdW": 0.33, "HSE06-D3(BJ)": 0.32, "spread": "0.05 eV (17%)"}, "vibrations": "calculated", "notes_on_the_results": {"doubts": ["The total spin changes on its way, and that crossing wasn't calculated."]}}, "log10_rate_of_the_fastest_reaction_per_site_per_second": {"r²SCAN+rVV10": [4.2, 4.1, 4.1], "rev-vdW-DF2": [4.2, 4.1, 4.1], "optB88-vdW": [4.2, 4.1, 4.1], "HSE06-D3(BJ)": [4.2, 4.1, 4.1], "spread": [0.0, 0.0, 0.0]}, "notes_on_the_results": {"doubts": ["In r²SCAN+rVV10 the bound molecule closes the slab's gap, so part of an electron has probably moved between them, and the binding may depend more than usual on the cell and the functional.", "One of its paths starts from a minimum at about -2.6 eV in r²SCAN+rVV10, which lies below the bound molecule but wasn't counted as whole. A molecule that settles there is held more firmly, and may face higher barriers, than is given."]}}, "SiO₂": {"cell": "1.45 nm², 101 atoms before the gas, 1×1 k-points and 540 eV", "whole_molecule": {"held_by": "1 bond between its Mo and the face's O and 1 hydrogen bond between its Cl and the face's H", "shortest_distances_Å": {"its Mo to the face's O": 2.42, "its Cl to the face's H": 2.36}, "its_most_stretched_bond": "Mo–Cl, by 4%", "bader_charge_of_the_bound_molecule_e": -0.02, "binding_energy_eV": {"r²SCAN+rVV10": -0.96, "rev-vdW-DF2": -0.78, "optB88-vdW": -0.95, "HSE06-D3(BJ)": -0.97, "ωB97M-V": -0.99, "spread": "0.21 eV (22%)"}, "vibrations": "calculated", "desorption": {"log10_prefactor_per_second_at_400_C": 17.2, "log10_rate_constant_per_second": {"r²SCAN+rVV10": [9.2, 11.0, 12.1], "rev-vdW-DF2": [10.9, 12.3, 13.2], "optB88-vdW": [9.3, 11.0, 12.1], "HSE06-D3(BJ)": [9.0, 10.9, 12.0], "ωB97M-V": [8.9, 10.7, 11.9], "spread": [2.0, 1.6, 1.3]}}}, "fastest_reaction_by_r²SCAN+rVV10_at_400_C": {"equation": "O–H* + MoOCl₄ → O–MoOCl₃* + HCl", "doubts": ["Some of these results are doubtful; see the notes after them."], "sort": "exchange of its Cl with the face's O–H", "lengths_at_its_top_Å": {"O–Mo, forming": 3.18}, "barrier_eV": {"r²SCAN+rVV10": 0.66, "rev-vdW-DF2": 0.58, "optB88-vdW": 0.61, "HSE06-D3(BJ)": 0.63, "ωB97M-V": 0.68, "spread": "0.10 eV (15%)"}, "top_eV": {"r²SCAN+rVV10": -0.3, "rev-vdW-DF2": -0.2, "optB88-vdW": -0.33, "HSE06-D3(BJ)": -0.34, "ωB97M-V": -0.31, "spread": "0.14 eV (47%)"}, "reaction_energy_with_the_by_product_in_the_gas_eV": {"r²SCAN+rVV10": 0.03, "rev-vdW-DF2": 0.08, "optB88-vdW": -0.03, "HSE06-D3(BJ)": -0.04, "ωB97M-V": -0.06, "spread": "0.14 eV"}, "the_same_with_the_product_settled_to_a_lower_form_which_the_rates_do_not_use_eV": {"r²SCAN+rVV10": -0.5, "rev-vdW-DF2": -0.35, "optB88-vdW": -0.5, "HSE06-D3(BJ)": -0.54, "ωB97M-V": -0.63, "spread": "0.28 eV (56%)"}, "desorption_barrier_of_the_by_product_eV": {"r²SCAN+rVV10": 0.5, "rev-vdW-DF2": 0.4, "optB88-vdW": 0.44, "HSE06-D3(BJ)": 0.42, "ωB97M-V": 0.36, "spread": "0.14 eV (28%)"}, "vibrations": "calculated", "log10_prefactor_per_second_at_400_C": 13.0, "notes_on_the_results": {"doubts": ["Its top is that of an earlier step, on the one way that DFT traced back from its path's start, and another way might be lower."]}}, "log10_rate_of_the_fastest_reaction_per_site_per_second": {"r²SCAN+rVV10": [1.4, 1.0, 0.8], "rev-vdW-DF2": [0.5, 0.3, 0.2], "optB88-vdW": [1.8, 1.3, 1.0], "HSE06-D3(BJ)": [1.9, 1.4, 1.1], "ωB97M-V": [1.6, 1.1, 0.9], "spread": [1.4, 1.1, 0.9]}, "other_reactions": [{"equation": "O–H* + MoOCl₄ → O–MoCl₄(OH)*", "doubts": ["Some of these results are doubtful; see the notes after them."], "r²SCAN+rVV10": {"top_eV": -0.11, "reaction_energy_eV": -0.13}, "notes_on_the_results": {"doubts": ["At 400 °C its product mostly falls back.", "Its product is only a shoulder just past the saddle, and no settled form of it was found."]}}]}}, "co_reactant_on_what_the_precursor_leaves_at_250_C": {"SiO₂": {"the_fragment": "It's the product of O–H* + MoOCl₄ → O–MoOCl₃* + HCl. The fragment is taken as given. By r²SCAN+rVV10 at 250 °C and 10 Pa it forms at 10^1.4 s⁻¹ for each site. That first reaction has doubts of its own. An atom that is called the face's may be the fragment's.", "cell": "1.45 nm², 105 atoms before the gas, 1×1 k-points and 540 eV", "whole_molecule": {"held_by": "no bond or hydrogen bond, going by distances", "shortest_distances_Å": {"its H to the face's Cl": 3.47}, "bader_charge_of_the_bound_molecule_e": 0.0, "binding_energy_eV": {"r²SCAN+rVV10": -0.02, "rev-vdW-DF2": -0.02, "optB88-vdW": -0.03, "HSE06-D3(BJ)": -0.04, "ωB97M-V": -0.03, "spread": "0.02 eV"}, "vibrations": "calculated", "desorption": {"log10_prefactor_per_second_at_400_C": 11.1, "log10_rate_constant_per_second": {"r²SCAN+rVV10": [12.0, 11.8, 11.6], "rev-vdW-DF2": [11.9, 11.8, 11.6], "optB88-vdW": [11.9, 11.7, 11.6], "HSE06-D3(BJ)": [11.8, 11.7, 11.5], "ωB97M-V": [11.9, 11.7, 11.6], "spread": [0.2, 0.1, 0.1]}}}, "fastest_reaction_by_r²SCAN+rVV10_at_400_C": {"equation": "MoOCl₃* + H₂ → MoHOCl₂* + HCl", "sort": "transfer of its hydrogen to the fragment's Cl", "lengths_at_its_top_Å": {"H–H, parting": 0.79, "H–Cl, forming": 2.05, "Mo–H, forming": 2.06}, "barrier_eV": {"r²SCAN+rVV10": 1.24, "rev-vdW-DF2": 1.26, "optB88-vdW": 1.28, "HSE06-D3(BJ)": 1.26, "ωB97M-V": 1.21, "spread": "0.07 eV (6%)"}, "top_eV": {"r²SCAN+rVV10": 1.21, "rev-vdW-DF2": 1.24, "optB88-vdW": 1.25, "HSE06-D3(BJ)": 1.22, "ωB97M-V": 1.18, "spread": "0.07 eV (6%)"}, "reaction_energy_with_the_by_product_in_the_gas_eV": {"r²SCAN+rVV10": 1.04, "rev-vdW-DF2": 1.02, "optB88-vdW": 1.09, "HSE06-D3(BJ)": 0.84, "ωB97M-V": 0.74, "spread": "0.35 eV (34%)"}, "desorption_barrier_of_the_by_product_eV": {"r²SCAN+rVV10": 0.39, "rev-vdW-DF2": 0.35, "optB88-vdW": 0.45, "HSE06-D3(BJ)": 0.42, "ωB97M-V": 0.39, "spread": "0.10 eV (26%)"}, "vibrations": "calculated", "log10_prefactor_per_second_at_400_C": 8.9}, "log10_rate_of_the_fastest_reaction_per_site_per_second": {"r²SCAN+rVV10": [-8.8, -6.0, -4.2], "rev-vdW-DF2": [-9.0, -6.2, -4.3], "optB88-vdW": [-9.1, -6.2, -4.4], "HSE06-D3(BJ)": [-8.8, -6.0, -4.2], "ωB97M-V": [-8.5, -5.8, -4.0], "spread": [0.6, 0.4, 0.4]}, "other_reactions": [{"equation": "MoOCl₃* + H₂ → MoHCl₃(OH)*", "r²SCAN+rVV10": {"top_eV": 2.19, "reaction_energy_eV": 1.09}, "notes_on_the_results": {"doubts": ["At 400 °C its product mostly falls back."]}}]}}, "comparison": {"about": "These are calculated steps on ideal slabs, and no forecast of whether or where a film grows, even where the methods agree. A rule that we built on such steps called 22 of 50 published cases of selective deposition rightly (44%), where always saying “no selectivity” gets 25. What follows comes from the same states as the rates above. The precursor's uptake is how often an empty site gains it for at least a second. Where the bound molecule stays that long, every collision is assumed to count, less any that a calculated saddle before that state turns back. Otherwise it's the collisions times the chance of its likeliest reaction that leaves its central atom there. It has a range where a product can fall back or carry that atom off, or where the whole molecule, if it ignored its neighbours, would fill most sites but leaves within a second, as the further step that uses that state up takes a second or no time. Where r²SCAN+rVV10 has a by-product leave within that second, its calculated exit is the further step, and gives no range.", "log10_of_the_precursor's_uptake_on_hydroxylated Si_over_that_on_SiO₂": {"r²SCAN+rVV10": [2.7, 3.1, 3.3], "rev-vdW-DF2": [3.6, 3.8, 3.8], "optB88-vdW": [2.4, 2.8, 3.0], "HSE06-D3(BJ)": [2.3, 2.7, 3.0], "spread": [1.3, 1.1, 0.8]}, "at_400_C": "By r²SCAN+rVV10, on hydroxylated Si the precursor is taken up by reacting (O–H* + MoOCl₄ → O–MoOCl₃* + HCl), at about 10^4 s⁻¹. On hydroxylated Si part of that reaction's way has no calculated top, so the rate may be too high. On SiO₂ the precursor is taken up by reacting (O–H* + MoOCl₄ → O–MoOCl₃* + HCl), at about 10^1 s⁻¹. On SiO₂ that reaction may have an easier way than the one that is given, so the rate may be too low. Its calculated uptake is at least tenfold faster on hydroxylated Si by all 4 methods. It's over 1 s⁻¹ on both by all 4 methods."}, "run_times": {"about": "Measured hours of all the calculations that this pair draws on, most of which other records share. A card is a GPU.", "programs": ["dft", "dft", "PET-MAD-S 1.6.0", "simple-dftd3 1.7"], "r²SCAN+rVV10": {"core_hours": 633.57}, "rev-vdW-DF2": {"core_hours": 10.25}, "optB88-vdW": {"core_hours": 8.84}, "HSE06-D3(BJ)": {"core_hours": 32.76, "card_hours": 0.06}, "ωB97M-V": {"core_hours": 15.48, "card_hours": 0.13}, "searches, and other runs": {"core_hours": 179.54, "card_hours": 0.23}}}